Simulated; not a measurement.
{"formula": "Zr13Ti2", "space_group": "P-1", "property": "electric field gradients and quadrupole couplings", "method": {"name": "r²SCAN", "program": "dft", "known_error": "In our tests on 74 crystals, 83 quadrupole couplings of various elements lay typically 10% from the measured ones, and within 25% four times in five, though small ones can be far off."}, "notes": ["The gradients are for atoms at rest. Vzz is the tensor's principal value of largest size. A coupling is the size of eQVzz/h, for the isotope's tabulated quadrupole moment Q (Stone, IAEA, INDC(NDS)-0833, 2021). A site's number counts its element's sites in the structure's order."], "structure": {"cell": {"a": 5.886, "b": 7.981, "c": 8.004, "alpha": 65.32, "beta": 81.16, "gamma": 81.31}, "sites": [["Zr", "1a", 0, 0, 0], ["Zr", "2i", 0.0983, 0.4358, 0.7567], ["Zr", "2i", 0.1968, 0.1977, 0.2044], ["Zr", "2i", 0.29, 0.9682, 0.6284], ["Zr", "2i", 0.2975, 0.6323, 0.9667], ["Zr", "2i", 0.3973, 0.3995, 0.4025], ["Zr", "2i", 0.4927, 0.8334, 0.1711], ["Ti", "2i", 0.1, 0.767, 0.4329]], "relaxed_in": "r²SCAN", "starting_structure": "a calculated one from the Alexandria database"}, "values": {"sites": {"Zr1": {"Vzz_1e21_V_per_m2": -2.34, "asymmetry": 0.62, "isotope": "91Zr", "quadrupole_coupling_size_MHz": 9.97, "highest_NQR_line_MHz": 2.81}, "Zr2": {"Vzz_1e21_V_per_m2": -5.81, "asymmetry": 0.34, "isotope": "91Zr", "quadrupole_coupling_size_MHz": 24.7, "highest_NQR_line_MHz": 7.26}, "Zr3": {"Vzz_1e21_V_per_m2": -2.39, "asymmetry": 0.31, "isotope": "91Zr", "quadrupole_coupling_size_MHz": 10.2, "highest_NQR_line_MHz": 3.0}, "Zr4": {"Vzz_1e21_V_per_m2": -5.74, "asymmetry": 0.33, "isotope": "91Zr", "quadrupole_coupling_size_MHz": 24.4, "highest_NQR_line_MHz": 7.18}, "Zr5": {"Vzz_1e21_V_per_m2": -5.96, "asymmetry": 0.17, "isotope": "91Zr", "quadrupole_coupling_size_MHz": 25.4, "highest_NQR_line_MHz": 7.57}, "Zr6": {"Vzz_1e21_V_per_m2": -2.66, "asymmetry": 0.52, "isotope": "91Zr", "quadrupole_coupling_size_MHz": 11.3, "highest_NQR_line_MHz": 3.24}, "Zr7": {"Vzz_1e21_V_per_m2": -5.62, "asymmetry": 0.21, "isotope": "91Zr", "quadrupole_coupling_size_MHz": 23.9, "highest_NQR_line_MHz": 7.12}, "Ti": {"Vzz_1e21_V_per_m2": -1.49, "asymmetry": 0.12, "Vzz_axis": "towards a neighbouring Zr", "isotope": "49Ti", "quadrupole_coupling_size_MHz": 8.92, "highest_NQR_line_MHz": 1.91}}}, "ground_state": {"method": "r²SCAN", "program": "dft", "energy_above_hull_meV_per_atom": 19, "magnetic_order": "none"}, "notes_on_the_results": {"notes": ["At Zr1, Zr2, Zr3, Zr4, Zr5, Zr6 and Zr7, a coarser mesh of k-points may change the gradient by up to a quarter, or by 0.04 × 10²¹ V/m² where it is small."]}, "run_times": {"this_property": ["r²SCAN single point with electric field gradients, 2 runs (15 atoms): 29 s (294 k-points) and 47 s (576 k-points) on 16 vCPUs (AMD EPYC)."]}}